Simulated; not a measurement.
{"formula": "Sn4As3Se", "space_group": "C2/m", "property": "optical response and colour of a metal", "method": {"name": "r²SCAN+rVV10", "program": "dft", "known_error": "In our tests on 21 metals, its reflectance near 633 nm missed the measured one by 4 percentage points in the median, but by 19 to 28 in copper, TiN and AuAl₂, and in an earlier test by 38 in VN."}, "notes": ["The spectrum is that of independent particles, without local fields or spin–orbit coupling. The free electrons' damping isn't calculated, but taken as 0.1 eV. The transitions between bands are smeared by 0.1 eV, and their lifetimes, which would smooth peaks and dips, are left out.", "A reflectance is a flat surface's at normal incidence, and the colour is that of its mirror reflection in daylight. They and ε are means over polarisations. The film is free-standing and has that mean ε, and the sunlight is AM1.5G. The sphere is far smaller than the wavelength, and a value for a range is a mean over photon energy.", "The lowest plasmon is taken as the first energy at which ε₁ rises through zero with an ε₂ under 2, or under 5 if that zero is sharp. The strongest peak of energy loss can lie far higher. Over 8 eV ε₁ often grazes zero, so the plasmon can be many eV wide, and another zero could have counted. Its energy hasn't been tested against measurement."], "values": {"unscreened_plasma_energy_of_free_electrons_eV": 7.2, "least_unscreened_plasma_energy_over_polarisations_eV": 6.84, "polarisation_of_plasmon_and_onset": "in the direction in which the crystal conducts best", "lowest_plasmon_eV": 16.03, "interband_onset_eV": null, "reflectance_percent": {"450 nm": 69, "550 nm": 72, "633 nm": 65, "650 nm": 63}, "permittivity_at_633_nm": {"ε1": 3.4, "ε2": 45}, "interband_ε2": {"0.5 eV": 72, "0.75 eV": 24, "1 eV": 6.8, "1.25 eV": 4.5, "1.5 eV": 12, "2 eV": 46, "3 eV": 18, "5 eV": 3.0}, "colour_CIELAB": {"L*": 87, "a*": -3, "b*": 0, "C*": 3}, "sunlight_absorbed_by_an_opaque_piece_percent": 29, "daylight_through_a_10_nm_film_percent": 10, "width_of_hyperbolic_range_eV": 0.0, "absorption_of_a_small_sphere_in_water_um2_per_um3": {"400 to 700 nm": 8.2, "700 to 1350 nm": 5.5}, "mean_interband_ε2_from_800_to_2500_nm": 18}, "structure": {"cell": {"a": 13.593, "b": 4.084, "c": 7.073, "beta": 100.48}, "sites": [["Sn", "4i", 0.131, 0, 0.3673], ["Sn", "4i", 0.3735, 0, 0.116], ["As", "2a", 0, 0, 0], ["As", "4i", 0.2446, 0, 0.7478], ["Se", "2d", 0, 0.5, 0.5]], "relaxed_in": "r²SCAN+rVV10", "starting_structure": "a calculated one from the Alexandria database"}, "ground_state": {"method": "r²SCAN+rVV10", "program": "dft", "energy_above_hull_meV_per_atom": 34, "magnetic_order": "none"}, "notes_on_the_results": {"notes": ["The free electrons' plasma energy is 7.20 eV (7.6 at 32° from c, 7.1 along b and 6.8 at 21° from a). The plasmon is given for light polarised in the direction in which the crystal conducts best. That polarisation's ε₁ first rises through zero at 1.50 eV, but with an ε₂ of 13 that is too damped to count as a plasmon. The lowest zero that is sharp, or has little loss, is the plasmon at 16.03 eV.", "Up to 8 eV, the mean ε₂ of the transitions between bands has local peaks of 46 at 2.0 eV and 4.6 at 6.7 eV. For light polarised in the direction in which the crystal conducts best, the ε₂ of the transitions between bands is already over 1 at 0.3 eV, the lowest energy that is looked at, so no onset is given. A clear window, in which it stays under 1 just above the plasmon, is looked for only where the plasmon lies under 5 eV.", "At 633 nm, depending on the polarisation, the reflectance runs from 64 to 67%, a contrast of 3 points.", "Between 0.5 and 5 eV, a small sphere of it in water absorbs with its most prominent peak at 1.36 eV, where its cross-section for each volume is 15 μm² per μm³ and ε is −5.0 + 7.1i for the polarisation that absorbs most. By 5 eV that cross-section has risen further, to 166. The sphere's plasmon needs ε₁ near −3.5 and a small ε₂.", "From 1.38 eV to 1.50 eV, ε₁ is negative for one polarisation and positive for another, and that is the widest of several such stretches. But to count as hyperbolic it has to be larger in size than ε₂ in both, and no such range is 0.05 eV wide. Within that stretch it comes nearest at 1.44 eV, where ε is −5.0 + 11i at 45° from c and 5.3 + 12i along b.", "The remaining notes are on the crystal's structure and ground state.", "The crystal's relaxation began in space group P1 with 8 atoms in the primitive cell, and ended within 0.03 Å of the higher symmetry of space group C2/m."]}, "run_times": {"this_property": ["r²SCAN+rVV10 single point with independent-particle optics (8 atoms, 324 k-points, 162-point k-mesh for the optics, 115 bands, k·p interpolation between the k-points): 1.7 min on 16 vCPUs (AMD EPYC)."]}}